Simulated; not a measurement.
{"series": "Ions by the loss of Me from ZrMeX, in the gas", "what_changes": "the ligand X", "about": "These values are gathered from the members' own records, and the series may have further members that aren't given here. A pair of members is compared in the methods that have both. The methods disagree on it if two put it in opposite orders, each by more than any stated margin, and it's otherwise too close to tell if one is within that margin. Signs are counted likewise. A percentage is null where the mean size is within the margin. Agreement between methods doesn't show that they're right.", "quantities": [{"quantity": "the threshold at 0 K of dissociative attachment, with the electron on what is lost, in eV", "methods_and_checks": ["A threshold is the least energy that an electron has to bring for the parts at rest, with no barrier or resonance calculated, and a negative one means that the step gives out energy. Single points in PySCF, in a triple-zeta basis with diffuse functions (quadruple zeta for CCSD(T)), on ωB97X-D3(BJ) structures, with a shared spin–orbit shift and, unless the value is vertical, zero-point energy. A member may never have been made. Each ion has the lowest form that any start reached. Other isomers weren't searched for, and may lie lower. Thresholds of attachment aren't checked against measurements."], "members": [{"member": "e⁻ + ZrCpMe → ZrCp + CH3⁻ (X = Cp)", "note": "The doublet of ZrCp lies too close to its quartet to be sure of its spin.", "ωB97M-V": 3.05, "PBE0-D3(BJ)": 2.99, "r²SCAN-D4": 2.96, "B2GP-PLYP-D3(BJ)": 3.2, "CCSD(T)": 3.1}, {"member": "e⁻ + Zr(MeCp)Me → Zr(MeCp) + CH3⁻ (X = MeCp, methylcyclopentadienyl)", "note": "The methods disagree on the spin of Zr(MeCp): the doublet is lower in B2GP-PLYP-D3(BJ), by up to 0.07 eV. The relaxed Zr(MeCp) is taken as the quartet in every method. In B2GP-PLYP-D3(BJ), Zr(MeCp) slid away from the electronic state that it started in.", "ωB97M-V": 3.09, "PBE0-D3(BJ)": 3.03, "r²SCAN-D4": 2.99, "B2GP-PLYP-D3(BJ)": 3.35, "CCSD(T)": 3.12}, {"member": "e⁻ + ZrMe2 → ZrMe + CH3⁻ (X = Me)", "note": "The methods disagree on the spin of ZrMe: the quartet is lower in PBE0-D3(BJ) and r²SCAN-D4, by up to 0.15 eV. The relaxed ZrMe is taken as the doublet in every method. The singlet of ZrMe2 lies too close to its triplet to be sure of its spin. Its own record has more doubts.", "ωB97M-V": 2.87, "PBE0-D3(BJ)": 3.14, "r²SCAN-D4": 3.07, "B2GP-PLYP-D3(BJ)": 3.02, "CCSD(T)": 2.79}, {"member": "e⁻ + ZrMeF → ZrF + CH3⁻ (X = F)", "note": "The methods disagree on the spin of ZrF: the quartet is lower in PBE0-D3(BJ) and r²SCAN-D4, by up to 0.18 eV. The relaxed ZrF is taken as the doublet in every method. The singlet of ZrMeF lies too close to its triplet to be sure of its spin. Its own record has more doubts.", "ωB97M-V": 2.84, "PBE0-D3(BJ)": 3.25, "r²SCAN-D4": 3.1, "B2GP-PLYP-D3(BJ)": 2.97, "CCSD(T)": 2.7}, {"member": "e⁻ + ZrMeCl → ZrCl + CH3⁻ (X = Cl)", "note": "The singlet of ZrMeCl lies too close to its triplet to be sure of its spin. The doublet of ZrCl lies too close to its quartet to be sure of its spin.", "ωB97M-V": 3.07, "PBE0-D3(BJ)": 3.11, "r²SCAN-D4": 3.02, "B2GP-PLYP-D3(BJ)": 3.18, "CCSD(T)": 3.12}, {"member": "e⁻ + ZrMe(OMe) → Zr(OMe) + CH3⁻ (X = OMe, methoxo)", "note": "The methods disagree on the spin of ZrMe(OMe): the singlet is lower in ωB97M-V, by up to 0.04 eV. The relaxed ZrMe(OMe) is taken as the triplet in every method. In the reference determinant of B2GP-PLYP-D3(BJ), Zr(OMe) is a mixture of spins (⟨S²⟩ is 0.95, against 0.75 for a pure doublet), which makes B2GP-PLYP-D3(BJ) less sure.", "ωB97M-V": 2.69, "PBE0-D3(BJ)": 3.05, "r²SCAN-D4": 2.99, "B2GP-PLYP-D3(BJ)": 2.81, "CCSD(T)": 2.56}], "agreement": {"margin": 0.05, "all methods": {"on_each_member's_sign": {"agree": 6, "disagree": 0}, "on_each_pair's_order": {"agree": 2, "disagree": 8, "too_close_to_tell": 5}}, "PBE0-D3(BJ) against ωB97M-V": {"on_each_member's_sign": {"agree": 6, "disagree": 0}, "on_each_pair's_order": {"agree": 3, "disagree": 6, "too_close_to_tell": 6}, "mean_difference": 0.16, "mean_absolute_difference_as_percent_of_the_mean_size": 6.8, "mean_absolute_difference_in_changes_between_members_as_percent_of_their_mean_size": 133.8}, "r²SCAN-D4 against ωB97M-V": {"on_each_member's_sign": {"agree": 6, "disagree": 0}, "on_each_pair's_order": {"agree": 2, "disagree": 5, "too_close_to_tell": 8}, "mean_difference": 0.0867, "mean_absolute_difference_as_percent_of_the_mean_size": 5.7, "mean_absolute_difference_in_changes_between_members_as_percent_of_their_mean_size": 115.0}, "B2GP-PLYP-D3(BJ) against ωB97M-V": {"on_each_member's_sign": {"agree": 6, "disagree": 0}, "on_each_pair's_order": {"agree": 11, "disagree": 0, "too_close_to_tell": 4}, "mean_difference": 0.153, "mean_absolute_difference_as_percent_of_the_mean_size": 5.2, "mean_absolute_difference_in_changes_between_members_as_percent_of_their_mean_size": 30.0}, "CCSD(T) against ωB97M-V": {"on_each_member's_sign": {"agree": 6, "disagree": 0}, "on_each_pair's_order": {"agree": 11, "disagree": 0, "too_close_to_tell": 4}, "mean_difference": -0.0367, "mean_absolute_difference_as_percent_of_the_mean_size": 2.7, "mean_absolute_difference_in_changes_between_members_as_percent_of_their_mean_size": 55.7}}}, {"quantity": "the threshold at 0 K of dissociative ionisation, in eV", "methods_and_checks": ["A threshold is the least energy that an electron has to bring for the parts at rest, with no barrier or resonance calculated, and a negative one means that the step gives out energy. Single points in PySCF, in a triple-zeta basis with diffuse functions (quadruple zeta for CCSD(T)), on ωB97X-D3(BJ) structures, with a shared spin–orbit shift and, unless the value is vertical, zero-point energy. A member may never have been made. Each ion has the lowest form that any start reached. Other isomers weren't searched for, and may lie lower. The check that follows covers only the members that are marked as within it. On 16 measured thresholds of dissociative ionisation (of halomethanes, three hydrides and three carbonyls), ωB97M-V is off by a mean of 0.25 eV (2.1%), which passes the limit of 3% that was set beforehand, as do its trends."], "members": [{"member": "e⁻ + ZrCpMe → ZrCp⁺ + CH3 + 2 e⁻ (X = Cp)", "ωB97M-V": 8.45, "PBE0-D3(BJ)": 8.4, "r²SCAN-D4": 8.33, "B2GP-PLYP-D3(BJ)": 8.48, "CCSD(T)": 8.59}, {"member": "e⁻ + Zr(MeCp)Me → Zr(MeCp)⁺ + CH3 + 2 e⁻ (X = MeCp, methylcyclopentadienyl)", "ωB97M-V": 8.38, "PBE0-D3(BJ)": 8.31, "r²SCAN-D4": 8.22, "B2GP-PLYP-D3(BJ)": 8.4, "CCSD(T)": 8.5}, {"member": "e⁻ + ZrMe2 → ZrMe⁺ + CH3 + 2 e⁻ (X = Me)", "note": "The singlet of ZrMe2 lies too close to its triplet to be sure of its spin.", "ωB97M-V": 9.12, "PBE0-D3(BJ)": 9.16, "r²SCAN-D4": 9.09, "B2GP-PLYP-D3(BJ)": 9.06, "CCSD(T)": 9.12}, {"member": "e⁻ + ZrMeF → ZrF⁺ + CH3 + 2 e⁻ (X = F)", "note": "The singlet of ZrMeF lies too close to its triplet to be sure of its spin.", "ωB97M-V": 9.66, "PBE0-D3(BJ)": 9.73, "r²SCAN-D4": 9.62, "B2GP-PLYP-D3(BJ)": 9.62, "CCSD(T)": 9.65}, {"member": "e⁻ + ZrMeCl → ZrCl⁺ + CH3 + 2 e⁻ (X = Cl)", "note": "The singlet of ZrMeCl lies too close to its triplet to be sure of its spin.", "ωB97M-V": 9.64, "PBE0-D3(BJ)": 9.66, "r²SCAN-D4": 9.56, "B2GP-PLYP-D3(BJ)": 9.59, "CCSD(T)": 9.65}, {"member": "e⁻ + ZrMe(OMe) → Zr(OMe)⁺ + CH3 + 2 e⁻ (X = OMe, methoxo)", "note": "The methods disagree on the spin of ZrMe(OMe): the singlet is lower in ωB97M-V, by up to 0.04 eV. The relaxed ZrMe(OMe) is taken as the triplet in every method.", "ωB97M-V": 8.76, "PBE0-D3(BJ)": 8.75, "r²SCAN-D4": 8.62, "B2GP-PLYP-D3(BJ)": 8.66, "CCSD(T)": 8.74}], "agreement": {"margin": 0.05, "all methods": {"on_each_member's_sign": {"agree": 6, "disagree": 0}, "on_each_pair's_order": {"agree": 14, "disagree": 0, "too_close_to_tell": 1}}, "PBE0-D3(BJ) against ωB97M-V": {"on_each_member's_sign": {"agree": 6, "disagree": 0}, "on_each_pair's_order": {"agree": 14, "disagree": 0, "too_close_to_tell": 1}, "mean_difference": 0.0, "mean_absolute_difference_as_percent_of_the_mean_size": 0.5, "mean_absolute_difference_in_changes_between_members_as_percent_of_their_mean_size": 9.7}, "r²SCAN-D4 against ωB97M-V": {"on_each_member's_sign": {"agree": 6, "disagree": 0}, "on_each_pair's_order": {"agree": 14, "disagree": 0, "too_close_to_tell": 1}, "mean_difference": -0.095, "mean_absolute_difference_as_percent_of_the_mean_size": 1.1, "mean_absolute_difference_in_changes_between_members_as_percent_of_their_mean_size": 9.6}, "B2GP-PLYP-D3(BJ) against ωB97M-V": {"on_each_member's_sign": {"agree": 6, "disagree": 0}, "on_each_pair's_order": {"agree": 14, "disagree": 0, "too_close_to_tell": 1}, "mean_difference": -0.0333, "mean_absolute_difference_as_percent_of_the_mean_size": 0.6, "mean_absolute_difference_in_changes_between_members_as_percent_of_their_mean_size": 8.7}, "CCSD(T) against ωB97M-V": {"on_each_member's_sign": {"agree": 6, "disagree": 0}, "on_each_pair's_order": {"agree": 14, "disagree": 0, "too_close_to_tell": 1}, "mean_difference": 0.04, "mean_absolute_difference_as_percent_of_the_mean_size": 0.6, "mean_absolute_difference_in_changes_between_members_as_percent_of_their_mean_size": 11.6}}}, {"quantity": "the threshold at 0 K of dissociative attachment, with the electron on what remains, in eV", "methods_and_checks": ["A threshold is the least energy that an electron has to bring for the parts at rest, with no barrier or resonance calculated, and a negative one means that the step gives out energy. Single points in PySCF, in a triple-zeta basis with diffuse functions (quadruple zeta for CCSD(T)), on ωB97X-D3(BJ) structures, with a shared spin–orbit shift and, unless the value is vertical, zero-point energy. A member may never have been made. Each ion has the lowest form that any start reached. Other isomers weren't searched for, and may lie lower. Thresholds of attachment aren't checked against measurements."], "members": [{"member": "e⁻ + ZrCpMe → ZrCp⁻ + CH3 (X = Cp)", "note": "In ωB97M-V, ZrCp⁻ is a mixture of spins (⟨S²⟩ is 2.20, against 2.00 for a pure triplet), and no energy is corrected for that.", "ωB97M-V": 2.46, "PBE0-D3(BJ)": 2.31, "r²SCAN-D4": 2.18, "B2GP-PLYP-D3(BJ)": 2.48, "CCSD(T)": 2.27}, {"member": "e⁻ + Zr(MeCp)Me → Zr(MeCp)⁻ + CH3 (X = MeCp, methylcyclopentadienyl)", "note": "In ωB97M-V, Zr(MeCp)⁻ is a mixture of spins (⟨S²⟩ is 2.19, against 2.00 for a pure triplet), and no energy is corrected for that.", "ωB97M-V": 2.49, "PBE0-D3(BJ)": 2.34, "r²SCAN-D4": 2.21, "B2GP-PLYP-D3(BJ)": 2.51, "CCSD(T)": 2.28}, {"member": "e⁻ + ZrMe2 → ZrMe⁻ + CH3 (X = Me)", "note": "The singlet of ZrMe2 lies too close to its triplet to be sure of its spin. In the reference determinant of B2GP-PLYP-D3(BJ), ZrMe⁻ is a mixture of spins (⟨S²⟩ is 2.21, against 2.00 for a pure triplet), which makes B2GP-PLYP-D3(BJ) less sure.", "ωB97M-V": 2.3, "PBE0-D3(BJ)": 2.38, "r²SCAN-D4": 2.25, "B2GP-PLYP-D3(BJ)": 2.37, "CCSD(T)": 2.15}, {"member": "e⁻ + ZrMeF → ZrF⁻ + CH3 (X = F)", "note": "The singlet of ZrMeF lies too close to its triplet to be sure of its spin. In the reference determinant of B2GP-PLYP-D3(BJ), ZrF⁻ is a mixture of spins (⟨S²⟩ is 2.21, against 2.00 for a pure triplet), which makes B2GP-PLYP-D3(BJ) less sure.", "ωB97M-V": 2.11, "PBE0-D3(BJ)": 2.18, "r²SCAN-D4": 2.12, "B2GP-PLYP-D3(BJ)": 2.21, "CCSD(T)": 1.98}, {"member": "e⁻ + ZrMeCl → ZrCl⁻ + CH3 (X = Cl)", "note": "The singlet of ZrMeCl lies too close to its triplet to be sure of its spin. In the reference determinant of B2GP-PLYP-D3(BJ), ZrCl⁻ is a mixture of spins (⟨S²⟩ is 2.22, against 2.00 for a pure triplet), which makes B2GP-PLYP-D3(BJ) less sure.", "ωB97M-V": 1.99, "PBE0-D3(BJ)": 2.09, "r²SCAN-D4": 1.99, "B2GP-PLYP-D3(BJ)": 2.06, "CCSD(T)": 1.88}, {"member": "e⁻ + ZrMe(OMe) → Zr(OMe)⁻ + CH3 (X = OMe, methoxo)", "note": "The methods disagree on the spin of ZrMe(OMe): the singlet is lower in ωB97M-V, by up to 0.04 eV. The relaxed ZrMe(OMe) is taken as the triplet in every method. In the reference determinant of B2GP-PLYP-D3(BJ), Zr(OMe)⁻ is a mixture of spins (⟨S²⟩ is 2.29, against 2.00 for a pure triplet), which makes B2GP-PLYP-D3(BJ) less sure.", "ωB97M-V": 2.41, "PBE0-D3(BJ)": 2.44, "r²SCAN-D4": 2.35, "B2GP-PLYP-D3(BJ)": 2.54, "CCSD(T)": 2.28}], "agreement": {"margin": 0.05, "all methods": {"on_each_member's_sign": {"agree": 6, "disagree": 0}, "on_each_pair's_order": {"agree": 10, "disagree": 2, "too_close_to_tell": 3}}, "PBE0-D3(BJ) against ωB97M-V": {"on_each_member's_sign": {"agree": 6, "disagree": 0}, "on_each_pair's_order": {"agree": 10, "disagree": 2, "too_close_to_tell": 3}, "mean_difference": -0.00333, "mean_absolute_difference_as_percent_of_the_mean_size": 4.2, "mean_absolute_difference_in_changes_between_members_as_percent_of_their_mean_size": 54.1}, "r²SCAN-D4 against ωB97M-V": {"on_each_member's_sign": {"agree": 6, "disagree": 0}, "on_each_pair's_order": {"agree": 10, "disagree": 2, "too_close_to_tell": 3}, "mean_difference": -0.11, "mean_absolute_difference_as_percent_of_the_mean_size": 4.9, "mean_absolute_difference_in_changes_between_members_as_percent_of_their_mean_size": 62.8}, "B2GP-PLYP-D3(BJ) against ωB97M-V": {"on_each_member's_sign": {"agree": 6, "disagree": 0}, "on_each_pair's_order": {"agree": 12, "disagree": 0, "too_close_to_tell": 3}, "mean_difference": 0.0683, "mean_absolute_difference_as_percent_of_the_mean_size": 3.0, "mean_absolute_difference_in_changes_between_members_as_percent_of_their_mean_size": 21.6}, "CCSD(T) against ωB97M-V": {"on_each_member's_sign": {"agree": 6, "disagree": 0}, "on_each_pair's_order": {"agree": 12, "disagree": 0, "too_close_to_tell": 3}, "mean_difference": -0.153, "mean_absolute_difference_as_percent_of_the_mean_size": 6.7, "mean_absolute_difference_in_changes_between_members_as_percent_of_their_mean_size": 19.1}}}]}